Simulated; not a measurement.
{"formula": "BaNb2O6", "space_group": "Pbam", "property": "point defect", "of": {"defect": "F on O's site", "site": ["O", "4g", 0.0925, 0.3483, 0]}, "method": {"name": "HSE06 supercell at one k-point, with the atoms held where r²SCAN left them after a search in PBEsol, and corrected for its size", "program": "VASP 6.6.1, with our DFT code for the band gap and the permittivities, and pydefect 0.10.1 for the correction", "known_error": "Twenty donors' levels were 0.13 eV from measured ones on average, but the eight deeper than 0.1 eV were 0.3 off and the worst 1.2."}, "notes": ["Only the nearest neighbours are listed, so longer bonds may be left out.", "In such a compound of Nb, HSE06's gap may be too wide as well as too narrow, and the levels' depths err with it.", "The remaining notes are on the crystal's structure and ground state.", "A measured crystal that otherwise matches it is reported with a distortion to a lower symmetry, which the calculated one lacks.", "In a wide-gap oxide of Ti, V, Nb, Ta, Mo or W, the gap in r²SCAN is typically 0 to 15% below the measured edge of absorption, by our tests."], "caution": "Some of these results are doubtful; see the notes after them.", "structure": {"cell": {"a": 6.13, "b": 10.47, "c": 3.897}, "sites": [["Ba", "2a", 0, 0, 0], ["Nb", "4h", 0.0447, 0.3483, 0.5], ["O", "4g", 0.0925, 0.3483, 0], ["O", "4h", 0.1136, 0.8048, 0.5], ["O", "4h", 0.1955, 0.5397, 0.5]], "relaxed_in": "r²SCAN", "starting_structure": "a measured one from the Crystallography Open Database"}, "values": {"host_band_gap_eV": 4.08, "stable_charges": [1, 0], "transition_levels": [{"charges": "+1/0", "above_valence_band_eV": null, "below_conduction_band_eV": null}]}, "ground_state": {"method": "r²SCAN", "program": "our DFT code", "energy_above_hull_meV_per_atom": 0, "magnetic_order": "none"}, "notes_on_the_results": {"notes": ["Charges from +1 to −1 were calculated, in a supercell of 72 atoms whose images lie 9.9 Å apart. There, at one mean-value k-point, away from Γ, VASP relaxed nine defect structures with PBEsol, and then, with r²SCAN, the best at each charge that the defect held. A relaxation stops, often at its first step in the second functional, once it is predicted to gain under 4 meV more in the first or 8 meV in the second, and that gain is counted. One that runs out of steps may have up to 50 meV left. The size correction (after Kumagai and Oba) uses a static permittivity of 17 to over 200 by axis. Of three sites it is on the one that is lowest at a charge of +1, by 0.03 and 0.14 eV in PBEsol. Its other charges were started only there, and on another site its levels may differ.", "VASP then ran HSE06 on two of the defect's structures and on the perfect cell, with the atoms held. Those are the states that were stable in r²SCAN or might become so, and the hybrid hasn't tested any other charge. The valence-band top is the perfect cell's highest level, moved by r²SCAN's step from its k-point to the true top, and the gap of 4.1 eV is HSE06's by our DFT code.", "A carrier is widely spread in the hybrid. In so small a cell its exchange with itself and the size correction then make its level too deep, so that isn't settled.", "As the Fermi level rises through the gap, the defect's charge goes from +1 to 0. (+1/0) isn't settled, and came out 3.83 eV above the valence-band top and 0.25 eV below the conduction-band bottom. No negative state was found to be stable in the gap.", "Counting from the valence-band top, the study from r²SCAN's energies, in the same gap, has (+1/0) not settled.", "At a charge of +1, it has 2 Nb at 2.11 Å and 1 Ba at 2.98 Å, where O had 2 Nb at 1.97 Å and 1 Ba at 2.96 Å. At a charge of 0, with one unpaired electron and 37% of the atoms' spin on two Nb, it has 2 Nb at 2.10 Å and 1 Ba at 2.94 Å, where O had 2 Nb at 1.97 Å and 1 Ba at 2.96 Å.", "At a charge of 0 a carrier has a wide orbital, which in so small a cell gains up to 0.13 eV too much by exchange with itself, so it may be bound that much less. At a charge of 0 the structure wasn't relaxed in the hybrid, and may spread the electron too far in so polar a crystal, so its level may be deeper.", "The remaining notes are on the crystal's structure and ground state.", "The crystal's relaxation began in space group P2_1/c with 18 atoms in the primitive cell, and ended within 0.03 Å of the higher symmetry of space group Pbam."]}, "run_times": {"this_property": ["Our DFT code, r²SCAN single point (18 atoms, 36 k-points): 12 s on 4 vCPUs (AMD EPYC).", "Our DFT code, r²SCAN single point (18 atoms, 150 k-points): 9 s on 16 vCPUs (AMD EPYC).", "Our DFT code, HSE06 single point with band energies (18 atoms, 30 k-points, bands at 3 k-points): 81 s on 16 vCPUs (Intel Xeon).", "Our DFT code, r²SCAN single point with band energies (18 atoms, 84 k-points, bands at 4 k-points): 15 s on 4 vCPUs (AMD EPYC).", "Our DFT code, r²SCAN DFPT Γ-point phonons, permittivity and Born charges with their ground state (18 atoms, 36 k-points, 36-point k-mesh for the density and further k-points of its own for the field's response): 37 s on 16 vCPUs (AMD EPYC).", "Our DFT code, r²SCAN DFPT Γ-point phonons with their ground state (18 atoms, 150 k-points): 2.1 min on 16 vCPUs (Intel Xeon).", "pydefect, finite-size charge corrections, 12 runs: 2 to 6 s each on 4 vCPUs, summing to 40 s.", "Its runs, timed or not, include those on the perfect crystal, and the semilocal search for the defect's structures."]}}